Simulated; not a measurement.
{"formula": "BP", "space_group": "F-43m", "property": "sound speeds, the Debye temperature, and rough estimates of the thermal conductivity", "method": {"name": "Christoffel's equation for sound, starting from the crystal as relaxed in vdW-DF2", "program": "VASP 6.6.1", "run_in": "vdW-DF2", "by_quantity": ["Debye temperature, longitudinal speed of sound, transverse speed of sound: vdW-DF2, from the elastic constants"], "in_general": "The elastic constants, from strained cells in the ground state's own method, give the speeds and the Debye temperature. Cahill's model gives the conductivity of a glass, and Slack's formula a rough one for the crystal, with no scattering calculated and the anharmonicity guessed from Poisson's ratio. In our test on 51 measured crystals, with r²SCAN's elastic constants, Slack's was typically off by a factor of 2.6, either way. The ground state's own program gives the stresses. Our own scripts fit the elastic constants to them, and apply the published formulas."}, "values": {"longitudinal_sound_speed_of_a_polycrystal_in_km/s": 11.22, "shear_sound_speed_of_a_polycrystal_in_km/s": 7.45, "Debye_mean_of_the_sound_speeds_in_km/s": 8.14, "highest_sound_speed_in_any_direction_in_km/s": 11.59, "lowest_sound_speed_in_any_direction_in_km/s": 6.87, "acoustic_impedance_of_a_polycrystal_in_MRayl": 31.9, "Debye_temperature_from_the_elastic_constants_in_K": 1052, "least_lattice_thermal_conductivity_at_300_K_by_Cahill's_model_in_W/(m_K)": 1.62, "lattice_thermal_conductivity_at_300_K_by_Slack's_formula_in_W/(m_K)": 413.4}, "structure": {"cell": {"a": 4.607}, "sites": [["B", "4a", 0, 0, 0], ["P", "4c", 0.25, 0.25, 0.25]], "relaxed_in": "vdW-DF2", "starting_structure": "a measured one from the Crystallography Open Database"}, "notes_on_the_results": {"notes": ["Sound, from the elastic constants by VASP's vdW-DF2: in a polycrystal 11.22 km/s lengthwise and 7.45 in shear, from a bulk modulus of 147 GPa, a shear modulus of 158 GPa and a density of 2.84 g/cm³. Its acoustic impedance is 31.9 MRayl.", "The three waves' speeds in km/s are 10.71, 7.87 and 7.87 along a. Over all directions they range from 6.87 to 11.59.", "Debye temperature: 1052 K, from a mean speed of 8.14 km/s, which is over the single crystal's directions and weights the slowest waves most.", "Cahill's model gives 1.62 W/(m K) at 300 K for the conductivity that its lattice would have as a glass, which is roughly the least that it could have.", "Slack's formula gives 410 W/(m K) at 300 K, for 2 atoms in the primitive cell and a Grüneisen parameter of 0.98, which is only guessed from Poisson's ratio, 0.11. No scattering of phonons was calculated."]}, "run_times": {"this_calculation": ["The learned potential PET-OMat, finite-difference Hessian to precondition DFT's relaxation, 2 runs (2 atoms): 6 s each on 4 vCPUs (AMD EPYC).", "VASP, vdW-DF2 relaxation in a fixed cell for the elastic constants, 2 runs (2 atoms, 9×9×9 k-mesh, 2 steps): 15 to 18 s each on 16 vCPUs (AMD EPYC).", "Together these used 9.6 vCPU-minutes."]}}